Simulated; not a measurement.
{"what": "Modifying a surface, as before an etch: added H, on a rearranged form of bare β-Ga₂O₃(010)", "coverage": "28 H atoms in the cell, which is 20.4 per nm², or 14 for each (1×1) cell of the unreconstructed face", "series": "The coverage changes, through 4, 10, 14, 20 and 28 in the cell.", "method": "Plane-wave PAW DFT in our DFT code, with a smooth cutoff centred on 570 eV, a Γ-centred 2×2 mesh, a dipole correction, and Gaussian smearing of 0.02 eV, extrapolated to zero. Slabs and gases were relaxed in r²SCAN+rVV10. RPBE, rev-vdW-DF2 and HSE06 are single points on the r²SCAN+rVV10 structures and lattice, and of those only rev-vdW-DF2 has dispersion. The cell keeps the untreated lattice, so a modified layer can be strained. Energies have no zero-point, thermal or spin–orbit terms, and none is a barrier. Each slab's energy had a search for lower electronic states, spin-polarised ones included (a lighter one in HSE06). Each gas is the lowest of a few shapes, in each functional's own lowest spin, which needn't be the measured ground state.", "starting_surface": "Ga₄₈O₇₂, over 137.4 Å². The slab was cut from the bulk crystal, with 6 planes, of which the lowest 2 are held. Its back is bare and relaxed. All that, and any count in its name, describes the surface as it was first made. A further search with nothing added, on learned potentials and then in DFT, found a rearranged form, which is the start here. Its energy against the first, in eV a cell, is -1.19 in r²SCAN+rVV10, -2.11 in RPBE and -1.30 in rev-vdW-DF2. Back bonds broken: 10 Ga–O. New ones: 14 Ga–O. Atoms other than H, N, O, S and halogens that lie over 1.2 Å from the first places that they best match: 4 Ga (up to 4.7 Å). Its top, from which heights count, lies 1.4 Å above the first form's. A real surface needn't have this form.", "search": "Basin hopping with short anneals, on the learned potentials PET-MAD-XS and PET-MAD-S (1.6), which have no spin, tried 13,812 structures, with the added atoms on the surface, in its bonds and beneath it. From the lowest, 200 more were tried on another learned potential. In at least one round the lowest there didn't count, as part of its layer had come off or stood too high. The lowest from a search that began on the surface as it was first made was a start and a candidate too. The lowest structures at a neighbouring coverage (after a further search) were also tried here, first on a learned potential. The structure shown was missed by this coverage's own search, and found by a further search from a neighbouring coverage's lowest. The surface's own atoms could move, but none was added or lost. A structure didn't count if a molecule had come off (but for a hydride that hydrogen bonds hold), if two like added atoms had bonded, if one lay among the held atoms, or if it stood over 6 Å above the starting top. DFT calculated 23 of them and relaxed 6, with PET-MAD-S choosing the optimiser's steps. The lowest in this cell needn't be the real surface's form, nor one that it can reach.", "known_errors": "This surface's values haven't been checked against measurements. On elemental metals, r²SCAN+rVV10 overbound 14 measured adatoms by a mean 12% of their bonds (0.41 eV), and RPBE erred by 5%. Against nine measured enthalpies of reactions among main-group gases, the bare electronic energies were off by a mean 2% (0.16 eV) in r²SCAN+rVV10, 8% in RPBE, 5% in rev-vdW-DF2 and 2% in HSE06. Against four of tungsten's fluorides, which also lack spin–orbit coupling, r²SCAN+rVV10 overbound by a mean 7% (0.9 eV). Removal energies haven't been checked against measurements, and aren't etch rates. They can jump by several eV between coverages, with how well the hole heals. Of about 1,600 whose remaining atoms another calculation also reached, a fifth were over 10% lower with the rest in its lowest known form. RPBE's removal energies can be far below the others'. In one test each on Si, TiN and HfO₂, relaxing the slabs in RPBE at its own volume raised them by 1, 5 and 19% (up to 0.65 eV), which closed under a fifth of that difference. A second search, twice as hard and from another seed, ended over 0.05 eV a cell above or below the first in 3 of 78 plain overlayers, and in 33 of 76 rebuilt layers. Those 33 differed by a median 3% of the mean reaction energy (0.04 eV), and four by over 10%. On the same structures and one k-point, VASP differed from our DFT code by a mean 0.7% in both 173 reaction energies (0.01 eV) and 100 removal energies (0.03 eV). Lower structures can still have been missed. A rebuilt layer's shift of levels depends on the structure that its search ended in, which all the methods share. In 76 such layers a second search moved it by a mean 22% (0.24 eV) in r²SCAN+rVV10, and by up to 2 eV, with a change of sign. It moved 78 plain overlayers' shifts by a mean 4%, and seven of those by 0.05 to 0.5 eV.", "lowest_structure_in_r²SCAN+rVV10": "Back bonds broken in the cell: 22. Added atoms that lie beneath a neighbour, other than H on N, O or a halogen: 0. Atoms other than H, N, O, S and halogens that lie over 1.2 Å from the starting places that they best match: 6 Ga (up to 5.0 Å; 1 lifted by over 1.5 Å, and at most 1.6). New bonds among the surface's own atoms: 10 Ga–O. These changes count from the rearranged start. Of the back bonds of the surface as it was first made it breaks fewer (8), so some may only undo that rearrangement. Formed, and still on the surface: 2 H₂O (1 bonded to an atom of the surface).", "reaction_energies_eV (negative is downhill)": [{"reaction": "1/2 H₂(g) → H(surface)", "mean_from_the_starting_surface": {"r²SCAN+rVV10": -0.25, "RPBE": -0.07, "rev-vdW-DF2": -0.2, "HSE06": -0.23}, "methods_on_its_sign": "they agree", "mean_from_20_to_28_in_the_cell": {"r²SCAN+rVV10": 0.18, "RPBE": 0.24, "rev-vdW-DF2": 0.18, "HSE06": 0.17}}, {"reaction": "H(g) → H(surface)", "mean_from_the_starting_surface": {"r²SCAN+rVV10": -2.59, "RPBE": -2.36, "rev-vdW-DF2": -2.63, "HSE06": -2.49}, "methods_on_its_sign": "they agree"}], "taking_off_an_atom": {"about": "The energy to take one atom of the surface into the gas, alone or with ligands from within 5 Å. PET-MAD-S ranked up to 12 unlike atoms that have enough within that reach, mostly with only their own and the nearest others, and DFT relaxed what the easiest of those left behind. That had no further search, so each value is an upper bound on its reaction's energy in this cell. A lone atom was taken from a modified site. Bonds and moves are net changes, since a like atom can drop into the hole. Only these products were tried.", "from_this_surface": [{"leaves_as": "H₂O(g)", "its_unpaired_electrons_in_r²SCAN+rVV10": 0, "energy_eV": {"r²SCAN+rVV10": 0.61, "RPBE": 0.21, "rev-vdW-DF2": 0.54, "HSE06": 0.43}, "methods_on_the_sign": "they agree", "its_ligands": "It had 2 of its 2 ligands already.", "atoms_tried": 12, "largest_move_of_the_rest_Å": 0.48}]}, "the_modified_layer": {"about": "All in r²SCAN+rVV10, as means over each group. For the surface's own atoms, two numbers are the values before and after the modification. Bonds are judged by distance. A back bond joins two of the starting surface's atoms, other than H and terminal groups, and counts as broken once it's 25% longer or another atom has gone into it. ICOHP (more negative for a stronger covalent bond, and not a bond energy) and the bond order ICOBI come from our DFT code's own, still provisional projection, and compare only between bonds of the same elements. Bader's charges are left out where their basins are in doubt. Löwdin's depend on the projection, and show only trends.", "added_atoms": [{"atoms": "14 H, bonded to 1 O", "height_over_those_Å": 0.45, "Bader_charge_e": 0.61, "Löwdin_charge_e": 0.4, "H–O": {"length_Å": 0.977, "ICOHP_eV": -9.29, "ICOBI": 0.76}}, {"atoms": "14 H, bonded to 1 Ga", "height_over_those_Å": 0.87, "Bader_charge_e": -0.39, "Löwdin_charge_e": -0.13, "H–Ga": {"length_Å": 1.551, "range_Å": [1.52, 1.59], "ICOHP_eV": -5.91, "ICOBI": 0.86}}], "lowest_and_highest_added_atom_over_the_starting_top_Å": [-3.73, 1.12], "mean_distance_to_the_nearest_like_added_atom_Å": {"H": 2.08}, "the_surface's_atoms": [{"atoms": "8 Ga, bonded to 1 H of the added atoms", "rise_Å": 0.02, "Bader_charge_e": [1.93, 1.71], "change_of_Löwdin_charge_e": -0.28, "back_bonds_an_atom": {"before": 4.4, "kept": 2.6, "broken": 1.8, "new": {"O": 0.6}}, "kept_back_bonds": {"to": "O", "length_Å": [1.936, 1.921], "ICOHP_eV": [-5.08, -5.06], "ICOBI": [0.546, 0.532]}}, {"atoms": "1 Ga, bonded to 3 H of the added atoms", "rise_Å": 0.63, "Bader_charge_e": [1.88, 1.24], "change_of_Löwdin_charge_e": -0.83, "back_bonds_an_atom": {"before": 4.0, "kept": 0.0, "broken": 4.0, "new": {"O": 1.0}}}, {"atoms": "1 lifted Ga, bonded to 3 H of the added atoms", "rise_Å": 1.64, "Bader_charge_e": [1.95, 1.26], "change_of_Löwdin_charge_e": -0.79, "back_bonds_an_atom": {"before": 5.0, "kept": 1.0, "broken": 4.0}, "kept_back_bonds": {"to": "O", "length_Å": [2.077, 1.975], "ICOHP_eV": [-3.98, -4.06], "ICOBI": [0.441, 0.504]}}, {"atoms": "10 O, bonded to 1 H of the added atoms", "rise_Å": -0.51, "Bader_charge_e": [-1.28, -1.3], "change_of_Löwdin_charge_e": 0.07, "back_bonds_an_atom": {"before": 2.8, "kept": 1.5, "broken": 1.3, "new": {"Ga": 0.7}}, "kept_back_bonds": {"to": "Ga", "length_Å": [1.925, 1.976], "ICOHP_eV": [-5.41, -4.61], "ICOBI": [0.574, 0.463]}}, {"atoms": "1 O, bonded to 2 H of the added atoms", "rise_Å": 0.05, "Bader_charge_e": [-1.21, -1.2], "change_of_Löwdin_charge_e": 0.11, "back_bonds_an_atom": {"before": 2.0, "kept": 0.0, "broken": 2.0}}, {"atoms": "1 lifted O, bonded to 2 H of the added atoms", "rise_Å": 2.47, "Bader_charge_e": [-1.32, -1.19], "change_of_Löwdin_charge_e": 0.07, "back_bonds_an_atom": {"before": 3.0, "kept": 0.0, "broken": 3.0}}], "broken_back_bonds_in_the_cell": 22, "held_by_hydrogen_bonds_alone": {"H₂O": 1}}, "levels_eV": {"about": "The edges are the highest filled and lowest empty levels on the mesh, from the vacuum over the top face. The whole slab's are often states of its untreated back, so the upper half's take only levels with a third or more of their weight above about the starting slab's middle, and can jump by 1 eV or more as a level crosses that share. They are a thin slab's, which may be surface states, and aren't the bulk's ionisation energy or electron affinity.", "edges": {"r²SCAN+rVV10": {"before": {"whole_slab": [-7.34, -5.38], "upper_half": [-7.34, -4.66]}, "after": {"whole_slab": [-5.99, -3.76], "upper_half": [-6.78, -2.31]}}, "HSE06": {"before": {"whole_slab": [-8.12, -5.04], "upper_half": [-8.12, -4.31]}, "after": {"whole_slab": [-6.8, -3.4], "upper_half": [-7.39, -1.94]}}}, "rise_of_the_vacuum_level_over_the_held_atoms'_potential": {"r²SCAN+rVV10": -1.49, "RPBE": -1.37, "rev-vdW-DF2": -1.5, "HSE06": -1.52}}, "other_structures": {"others_that_r²SCAN+rVV10_relaxed_to_within_0.01_to_0.2_eV_a_cell": 0, "some_with_other_sites_or_bonds (which needn't be the next lowest)": [{"r²SCAN+rVV10_energy_above_this_one_eV_a_cell": 0.62, "added_atoms": "15 H bonded to 1 O; 13 H bonded to 1 Ga. Broken bonds of the surface's own: 24. New ones: 11."}]}, "structure": {"about": "Relaxed in r²SCAN+rVV10, in Cartesian Å, and without its 40 deepest atoms.", "cell": [[11.595, 0.0, 0.0], [-2.913, 11.854, 0.0], [0.0, 0.0, 27.0]], "added": ["H 9.75 2.45 12.28", "H 6.20 4.16 12.17", "H 4.78 4.75 12.07", "H 7.00 7.81 12.05", "H -1.03 8.87 11.95", "H 1.58 9.59 11.95", "H 7.14 2.63 11.84", "H 10.12 0.04 11.15", "H 4.41 0.23 11.15", "H 3.36 4.02 11.15", "H 8.67 4.64 11.13", "H -1.41 11.76 11.12", "H 4.44 11.78 11.08", "H 7.92 7.04 11.08", "H 4.69 7.85 10.97", "H 0.83 7.42 10.73", "H 5.93 5.55 10.54", "H 2.49 9.79 10.50", "H 0.65 1.98 10.47", "H 6.33 2.21 10.46", "H 2.26 6.38 10.38", "H 8.38 9.41 10.38", "H -0.15 5.69 9.67", "H 8.84 6.15 9.64", "H 9.30 2.92 9.11", "H 0.91 7.75 8.98", "H -1.12 8.57 8.67", "H 10.79 3.10 7.42"], "others": ["O 5.72 5.00 12.11", "Ga 8.61 3.13 11.48", "Ga 0.38 8.84 11.28", "O 7.45 7.88 11.20", "Ga 10.20 0.85 9.87", "Ga 4.30 1.00 9.83", "Ga -1.35 10.94 9.83", "Ga 4.49 10.93 9.81", "Ga 5.60 7.93 9.69", "O 0.11 1.98 9.67", "O 8.85 2.22 9.65", "O 2.71 5.95 9.65", "O 6.03 5.96 9.64", "O 2.89 9.89 9.61", "Ga 3.06 3.95 9.61", "O 5.87 2.10 9.60", "O 0.08 9.79 9.58", "O 8.74 9.82 9.58", "O 5.93 9.81 9.55", "O 2.82 2.04 9.54", "Ga 0.07 4.98 8.35", "Ga 8.64 6.93 8.34", "Ga 1.48 10.05 8.25", "O 10.15 0.03 8.22", "Ga 7.29 9.95 8.21", "O 4.34 0.08 8.20", "O 1.60 3.88 8.20", "Ga 1.46 1.86 8.20", "O 7.32 0.04 8.20", "Ga 5.90 4.84 8.19", "O -1.42 11.81 8.18", "O 7.11 7.98 8.17", "Ga 2.98 6.98 8.16", "O 1.37 7.98 8.14", "O 4.21 4.10 8.14", "Ga 7.16 1.94 8.14", "O 4.52 7.87 8.09", "O 7.41 3.83 8.03", "O -1.37 7.91 8.00", "O 10.25 3.79 7.89", "O 2.73 9.92 6.75", "O 8.69 5.97 6.75", "O 0.11 1.95 6.74", "O 0.08 5.93 6.73", "O 8.53 9.93 6.69", "Ga 4.34 10.82 6.68", "O 5.89 5.89 6.67", "O 5.91 1.97 6.66", "O 0.12 9.79 6.66", "O 2.82 5.97 6.66", "Ga 10.12 0.96 6.64", "Ga 4.33 1.06 6.64", "Ga -1.47 10.80 6.64", "O 2.76 2.07 6.63", "O 5.91 9.81 6.63", "O 8.59 2.02 6.63", "Ga 5.74 7.81 6.61", "Ga 2.98 4.06 6.61", "Ga 8.72 4.06 6.60", "Ga -0.11 7.81 6.55", "Ga 1.55 9.97 5.24", "Ga 1.33 1.91 5.22", "Ga 7.33 9.95 5.22", "Ga 7.15 1.89 5.21", "Ga -0.02 4.93 5.20", "Ga 8.67 6.94 5.20", "Ga 5.79 4.89 5.17", "Ga 2.90 6.97 5.15", "O 1.54 3.89 5.15", "O 1.32 7.99 5.14", "O 7.12 7.97 5.12", "O 4.35 11.82 5.12", "O -1.44 11.85 5.12", "O 4.29 0.02 5.11", "O 10.11 0.01 5.09", "O 7.36 3.88 5.09", "O 4.53 7.78 5.08", "O 4.15 4.08 5.08", "O 9.95 4.10 5.08", "O -1.29 7.77 5.06"]}, "run_times": ["r²SCAN+rVV10 relaxation of the starting surface in our DFT code, with other functionals' single points, 2 runs (120 atoms): 892 to 924 s each on 16 vCPUs (AMD EPYC, Intel Xeon 6975P-C).", "r²SCAN+rVV10 relaxations of a gas in our DFT code, with other functionals' single points, 3 runs (1 to 3 atoms): 29 to 800 s each on 8 vCPUs (AMD EPYC).", "relaxations with the treatment undone, on the learned potential PET-MAD-S (1.6): 29 s on 16 vCPUs (AMD EPYC).", "HSE06 single points in our DFT code, from r²SCAN+rVV10's states (120 atoms): 2,570 s on 32 vCPUs (Intel Xeon).", "basin hopping on the learned potentials PET-MAD-XS and PET-MAD-S (1.6), 4 runs (148 atoms): 4,434 to 9,096 s each on 16 vCPUs (AMD EPYC, Intel Xeon).", "random changes to structures, with no calculation: 10 s on 4 vCPUs (AMD EPYC).", "relaxations with a learned potential, and not DFT, 2 runs (148 atoms): 4 to 70 s each on one shared H100.", "r²SCAN+rVV10 relaxations of a coverage's candidates in our DFT code, with other functionals' single points, 2 runs (148 atoms): 1,110 to 4,290 s each on 16 vCPUs (AMD EPYC 9755, Intel Xeon).", "r²SCAN+rVV10 relaxations of the surfaces that products leave behind, in our DFT code, with other functionals' single points (145 atoms): 1,003 s on 16 vCPUs (AMD EPYC).", "HSE06 single points in our DFT code, from r²SCAN+rVV10's states (148 atoms): 81 s on one H100."]}